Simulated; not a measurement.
{"material": "amorphous Fe₆₆B₁₃Co₁₁Mo₁₀", "nominal_atomic_percent": {"B": 13.0, "Co": 11.0, "Fe": 66.0, "Mo": 10.0}, "how_its_cells_were_made": "The learned potential PET-OMat-S 1.0 cooled 4 melts of about 100 atoms (starting temperature 2900 to 3500 K) at 79 to 97 K/ps, with its pressure corrected to DFT's, to 45% of their starting temperature, and then to 300 K in a few ps. VASP, in r²SCAN at one k-point, with collinear spin from a ferromagnetic start, then relaxed each glass's atoms and volume at 0 K. So fast a quench leaves more disorder than a real glass has, and the composition may really crystallise or unmix.", "cell": "Number 3 of 4. One cell's values scatter about the glass's.", "atoms_in_the_cell": {"B": 13, "Co": 11, "Fe": 66, "Mo": 10}, "structure": {"method": "A learned potential's quench, relaxed in r²SCAN by VASP.", "cubic_cell_side_angstrom": 10.445, "positions_angstrom": {"B": [[0.15, 8.59, 5.89], [1.66, 6.64, 8.63], [4.06, 5.65, 1.95], [1.53, 0.6, 1.55], [1.35, 5.31, 6.18], [6.65, 1.15, 10.21], [2.95, 5.76, 0.65], [5.25, 8.14, 0.34], [9.45, 0.95, 8.94], [2.56, 10.43, 6.85], [6.04, 9.46, 2.87], [9.99, 3.65, 4.27], [2.26, 8.0, 3.36]], "Co": [[8.99, 1.93, 4.74], [6.45, 2.5, 4.23], [2.31, 2.97, 8.45], [4.67, 1.44, 10.32], [7.84, 2.45, 9.04], [0.92, 4.84, 8.06], [2.75, 6.6, 6.97], [1.51, 7.11, 0.04], [9.0, 4.03, 0.28], [6.03, 7.5, 8.78], [9.95, 8.34, 9.75]], "Fe": [[5.41, 9.73, 9.51], [9.79, 5.9, 9.56], [5.28, 5.85, 0.16], [0.24, 0.19, 10.34], [4.39, 9.9, 1.67], [8.8, 7.47, 5.58], [8.99, 4.26, 7.87], [8.9, 9.88, 5.1], [7.15, 5.97, 6.66], [3.65, 7.39, 9.47], [6.62, 6.52, 4.21], [7.75, 5.55, 1.71], [6.71, 9.85, 1.05], [4.68, 10.25, 6.09], [7.53, 7.58, 0.22], [4.33, 8.59, 3.88], [0.33, 2.38, 1.27], [5.04, 5.63, 7.79], [1.5, 6.3, 2.4], [5.77, 7.39, 2.19], [7.1, 3.28, 6.74], [4.06, 8.92, 7.75], [5.87, 1.82, 1.93], [3.25, 1.72, 2.18], [7.22, 5.17, 9.19], [1.06, 6.83, 4.9], [6.62, 3.46, 0.38], [1.18, 8.89, 1.57], [3.1, 5.09, 9.07], [9.53, 9.5, 7.57], [9.54, 6.19, 3.62], [2.47, 4.05, 2.19], [10.26, 4.43, 2.29], [0.13, 6.95, 7.23], [4.96, 7.41, 6.1], [8.97, 1.5, 7.06], [5.14, 3.39, 8.68], [3.44, 7.68, 1.57], [1.08, 2.26, 3.58], [8.06, 8.09, 2.9], [0.08, 8.56, 3.66], [4.96, 0.65, 3.91], [10.39, 2.76, 9.25], [8.35, 7.35, 8.21], [7.64, 0.43, 3.18], [6.96, 0.81, 5.74], [1.18, 4.58, 0.2], [2.27, 10.21, 3.32], [10.15, 0.45, 2.78], [1.42, 4.54, 4.27], [3.93, 3.16, 3.98], [9.72, 5.16, 5.87], [5.39, 4.7, 5.42], [2.26, 1.93, 10.41], [1.03, 0.97, 8.04], [4.99, 2.28, 6.19], [2.86, 1.46, 5.28], [8.54, 1.38, 0.64], [6.91, 9.21, 7.27], [7.97, 10.01, 9.35], [8.38, 2.86, 2.51], [9.8, 6.98, 1.37], [9.11, 9.4, 1.27], [3.64, 1.05, 8.16], [6.18, 1.1, 8.03], [4.02, 3.7, 0.45]], "Mo": [[2.48, 8.71, 5.51], [5.7, 4.45, 2.7], [6.61, 8.92, 4.82], [0.67, 0.31, 5.54], [7.86, 4.5, 4.41], [3.18, 4.07, 6.38], [0.65, 3.0, 6.28], [1.56, 8.87, 8.21], [3.66, 6.13, 4.09], [2.77, 9.82, 10.19]]}}, "density": {"method": "The volume that VASP's r²SCAN gave after the learned potential's quench.", "known_error": "Against 31 measured amorphous metals it was 3% high on average, and its root-mean-square error in a change was 9%.", "g_per_cm3": 7.92}}